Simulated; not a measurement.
{"formula": "NiPdZnGa", "space_group": "P4mm", "property": "plasma frequency and Fermi velocity", "method": {"name": "r²SCAN", "program": "The DFT code and BoltzTraP2 26.3.1", "known_error": "In our tests on 28 metals, its plasma frequencies missed the measured ones by 13% in the median and were mostly too high, most of all in the magnets Fe and FeSn, at 1.7 and 2.6 times the measured."}, "notes": ["BoltzTraP2 interpolated the bands from 858 irreducible k-points. The sums over the Fermi surface are at 300 K, without spin–orbit coupling. The plasma frequency is Drude's, unscreened. All electrons are taken to have one mean free path λ, which isn't calculated. Correlations that make electrons heavier are left out."], "structure": {"cell": {"a": 2.938, "c": 6.012}, "sites": [["Ni", "1a", 0, 0, 0], ["Pd", "1a", 0, 0, 0.4879], ["Zn", "1b", 0.5, 0.5, 0.7627], ["Ga", "1b", 0.5, 0.5, 0.2201]], "relaxed_in": "r²SCAN", "starting_structure": "a calculated one from the Alexandria database"}, "values": {"plasma_frequency_eV": 6.6, "rms_fermi_velocity_1e5_m_per_s": 7.19, "resistivity_times_mean_free_path_1e-16_ohm_m2": 8.33, "lowest_plasma_frequency_eV": 6.53, "highest_plasma_frequency_eV": 6.74, "resistivity_times_mean_free_path_along_best_axis_1e-16_ohm_m2": 8.26, "resistivity_times_mean_free_path_along_worst_axis_1e-16_ohm_m2": 8.45}, "ground_state": {"method": "r²SCAN", "program": "dft", "energy_above_hull_meV_per_atom": 56, "magnetic_order": "none"}, "notes_on_the_results": {"notes": ["The plasma frequency is 6.53 eV in the ab plane and 6.74 along c, with a root mean square of 6.60. On their own k-mesh, these sums have 0.42 states per eV and atom at the Fermi level.", "The resistivity times λ is 8.26 × 10⁻¹⁶ Ω m² in the ab plane and 8.45 along c, with a harmonic mean of 8.33."]}, "run_times": {"this_property": ["r²SCAN single point with band energies, 5 runs (4 atoms, 968 k-points): from 14 s (bands at 140 k-points) to 18 s (bands at 858 k-points) on 4 vCPUs (AMD EPYC), summing to 85 s.", "BoltzTraP2, band interpolation and Boltzmann transport, 3 runs (4 atoms, 4 bands): from 10 s (354 irreducible k-points) to 15 s (858 irreducible k-points) on 4 vCPUs (Intel Xeon), summing to 36 s.", "Together these used 8.1 vCPU-minutes."]}}